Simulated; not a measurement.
{"property": "core-level binding energies and their shifts (XPS)", "surface": "bare Cu(111)", "species": "AsH3 (arsine), adsorbed whole. Its As is bonded to 1 Cu of the surface.", "structure_from": "r²SCAN+rVV10 in our DFT code relaxed it, after a search with a learned potential. It's the lowest structure found in which the adsorbate stays whole, and its reactions, which may lead lower, weren't searched for. In that functional it lies at -0.74 eV from the clean slab and the free adsorbate.", "series": ["Core levels after adsorption of the hydrides of Ge, As, Se and Br on bare Cu(111), changing the element", "Core levels after adsorption of the hydrides of group 15 on bare Cu(111), changing the element", "Core levels after adsorption of compounds of As on bare Cu(111), changing the ligands", "Core levels after adsorption of the compounds MH3 on bare Cu(111), changing the central atom M", "Core levels after adsorption of AsH3 on the close-packed faces of bare metals, changing the metal", "Core levels after adsorption of AsH3 on the metals, nitrides and oxides that meet in selective deposition, changing the surface"], "slab": "The slab was cut from the bulk crystal, with 4 atomic layers. The lowest 2 are held at the bulk's places. Here its cell has 64 Cu, As and 3 H in all, on 0.88 nm², which makes 1.14 of the added species per nm².", "definition": "A binding energy is the energy that takes one electron out of that atom's core shell, with the other electrons relaxed and the nuclei held, as in the main line of an X-ray photoelectron spectrum (XPS). It counts from the Fermi level. For a shift from a gas, the clean face's work function is added. A shift is this line less the other, so that a positive one is a higher binding energy. Its initial-state part is the change in the depth of the shell's Kohn–Sham level without a hole, and its final-state part is the rest, which is negative where the hole is better screened. Satellites, multiplets and vibrations are left out.", "method": "Plane-wave PAW DFT in VASP 6.6.1, in r²SCAN, RPBE and PBEsol, all on that one structure, with a cutoff of 450 eV, real-space projectors, Gaussian smearing of 0.15 eV, a shifted 4×4 mesh, and the Coulomb kernel cut off across the vacuum. The PAW files are Cu, As_GW and H. Each energy is the difference of two self-consistent total energies, with and without the hole (ΔSCF). The hole is spherical and has no spin, and the rest of the core is frozen. The runs have no spin. The electron goes to the Fermi level. Our own classical correction, for a charge and its mirror image with the calculated dipole, takes out the repulsion of the hole's periodic images. Charges are Bader's, from critic2, and count the hole's own. They're only a rough guide to a shift, since a hole makes its atom's basin swell, and the border between two atoms of one element moves easily. So a species' gain of Bader electrons overstates what the hole draws from the slab, most of all where its atom is bonded to the surface. A bond here is a distance within about 0.4 Å of the sum of two covalent radii.", "scale": "The calculation gives only differences, so each functional is made to match one measured line of each element, which no shift depends on: As 3d5/2 at 41.7 eV from the Fermi level in arsenic (as given by the X-Ray Data Booklet); Cu 2p3/2 at 932.7 eV from the Fermi level in copper (as given by the X-Ray Data Booklet).", "known_errors": "Our lab check was on faces of metals, clean and with atoms or small molecules. r²SCAN missed 19 measured shifts of the substrate's own top atoms by 0.07 eV on average, or 20% of their mean size (RPBE by 0.06 eV and PBEsol by 0.06 eV), and by 0.1 at most, and had the right sign in 15 of the 15 of 0.2 eV or more. It missed 34 binding energies by 0.20 eV on average, or 0.05% (RPBE by 0.26 eV and PBEsol by 0.27 eV), and by 0.7 at most. In a change of those from one species or surface to another it missed by 0.29 eV, or 23% of the changes' mean size. That met our own marks. It had no case like this one, with such a species on this sort of substrate, so these values' errors may be larger. The scale of As is set in a metallic crystal, and carries over to other materials less well. On such scales r²SCAN's binding energies of gases were off from measurements by -0.1 to +0.1 eV for Sn, -1.2 to -0.3 eV for Ti, -1.1 to -0.3 eV for Cr, +0.3 to +0.4 eV for Fe and +0.2 to +0.9 eV for Co (at most 0.3%), and no other element was tested. A distance between such a line and another element's has that error too, and shifts between like compounds should be surer. On the molecules by which we chose the PAW files, r²SCAN's shifts differed on average from those of all-electron PySCF, whose whole core relaxes, by 0.07 eV for As (3%; 3 molecules; 0.03 eV in the final-state part alone) and 0.09 eV for Cu (16%; 3 molecules; 0.10 eV in the final-state part alone). In tests on Al, Cu or Ru, a line moved by 0.02 eV on average and 0.07 at most with the holes twice as far apart, at the same coverage (6 holes, in PBEsol); by 0.01 eV on average and 0.02 at most with a finer k-mesh (6 holes, in PBEsol); by 0.04 eV on average and 0.14 at most with a cutoff of 600 eV and exact projectors (6 holes, in r²SCAN). At the top of a tall species the holes' distance moved one by 0.11 eV. No thicker slab of a metal was tested. No shift of a surface species from a free molecule was checked against measurements, and such a one also has the error of the face's vacuum level. The lines are for this coverage, and include the field of the species in the other cells. In three PBEsol tests outside metals, a quarter of the coverage moved a line by 0.14 to 0.37 eV, or 14 to 27% of the species' change to the vacuum level. A line also depends on its structure: bonds 0.02 Å shorter moved one molecule's Hf 4f by 0.22 eV.", "substrate": {"about": "Its own lines are of a hole in a supercell of 64 atoms of the bulk crystal, at the slab's calculated lattice. The scales' crystals have lattices of their own, so even a pure metal's line can differ a little from the one that sets its scale.", "binding_energy_eV": {"Cu 2p3/2": {"r²SCAN": 932.8, "RPBE": 932.81, "PBEsol": 932.81}}, "clean_face's_work_function_eV": {"r²SCAN": 4.85, "RPBE": 4.61, "PBEsol": 4.92}, "work_function_with_the_species_in_r²SCAN_eV": 4.1}, "lines": [{"line": "As 3d5/2", "atom": "As1", "which_is": "As in AsH3, bonded to 3 H, and to Cu of the surface", "atoms_like_it_with_itself": 1, "bond_lengths_ang": {"H": [1.51, 1.51, 1.51], "surface Cu": [2.36]}, "height_over_the_clean_face's_outermost_heavy_atom_ang": 2.4, "binding_energy_eV": {"r²SCAN": 42.73, "RPBE": 42.68, "PBEsol": 42.58}, "shifts": [{"from": "free AsH3's As bonded to 3 H", "eV": {"r²SCAN": -1.37, "RPBE": -1.63, "PBEsol": -1.4}, "initial-state_part_in_r²SCAN_eV": 1.81, "final-state_part_in_r²SCAN_eV": -3.18}], "in_r²SCAN": {"bader_charge_without_and_with_the_hole_e": [0.75, 0.49], "species'_gain_of_bader_electrons_with_the_hole": 0.68, "correction_for_the_hole's_images_already_included_eV": -0.02}}, {"line": "Cu 2p3/2", "atom": "Cu2", "which_is": "surface Cu bonded to 9 Cu, and to As of the species", "atoms_like_it_with_itself": 1, "bond_lengths_ang": {"Cu": "2.54 to 2.55", "species As": [2.36]}, "height_over_the_clean_face's_outermost_heavy_atom_ang": 0.1, "binding_energy_eV": {"r²SCAN": 932.98, "RPBE": 932.99, "PBEsol": 932.98}, "shifts": [{"from": "the substrate's own line", "eV": {"r²SCAN": 0.18, "RPBE": 0.18, "PBEsol": 0.17}, "initial-state_part_in_r²SCAN_eV": 0.26, "final-state_part_in_r²SCAN_eV": -0.08}], "in_r²SCAN": {"bader_charge_without_and_with_the_hole_e": [0.01, 0.52], "correction_for_the_hole's_images_already_included_eV": 0.0}}], "agreement_of_the_functionals": {"shifts_whose_sign_they_agree_on": 2, "shifts_whose_sign_they_disagree_on": 0, "their_mean_span": "0.13 eV, or 17% of the shifts' mean size"}, "clean_face's_top_atoms'_binding_energies_in_r²SCAN_eV": ["Cu bonded to 9 Cu, 0.0 Å deep: 932.48", "Cu bonded to 12 Cu, 2.0 Å deep: 932.77"], "structure": {"about": "In Å, with z along the outward normal. The atoms with lines are numbered, and the rest of the species and the slab's nearest atoms follow.", "cell_ang": [[10.07, 0.0, 0.0], [-5.035, 8.721, 0.0], [0.0, 0.0, 20.0]], "atoms": ["As1 0.00 0.00 0.00", "Cu2 0.00 0.00 -2.36", "H 0.21 1.29 0.76", "H -1.21 -0.47 0.76", "H 1.01 -0.82 0.76", "Cu -1.24 0.72 -4.46", "Cu -2.54 0.00 -2.46", "Cu -1.28 -2.19 -2.47", "Cu -1.27 2.20 -2.46", "Cu 1.27 -2.19 -2.47", "Cu 2.53 0.00 -2.46", "Cu 1.26 2.20 -2.47", "Cu 0.00 -1.44 -4.47", "Cu 1.25 0.72 -4.47", "Cu -2.51 -1.45 -4.48", "Cu 0.01 2.90 -4.48"]}, "run_times": ["the ground state of a slab in VASP, in PBEsol and then RPBE and then r²SCAN (68 atoms): 1,906 s on 16 vCPUs (AMD EPYC).", "a core hole of a slab in VASP, in PBEsol and then RPBE and then r²SCAN, 2 runs (68 atoms): 1,035 to 2,045 s each on 16 vCPUs (AMD EPYC, Intel Xeon)."]}